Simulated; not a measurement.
{"formula": "C7H6NNaO3S2", "space_group": "P2_12_12_1", "property": "refractive index and optical absorption", "method": {"name": "r²SCAN+rVV10 by independent particles, moved to HSE06's gap, without excitons, local fields, phonons or spin–orbit coupling", "program": "dft", "known_error": "In our tests on 54 crystals with direct gaps over 1.2 eV, it missed the refractive index measured below the gap by 3% on average, while Abbe numbers were about a quarter too high, and absorption near the edge was often only half the measured."}, "notes": ["Local fields would lower the index and the absorption most for light polarised perpendicular to its layers. In our tests on four layered semiconductors, that index less the one within the layers was 0.2 to 0.6 too high, so a large birefringence may be half the real one, and a small one many times too small or of the wrong sign.", "The onsets share the error of HSE06's gap. In our tests on 150 semiconductors to which it gave 1 to 4 eV, HSE06 missed the measured gap by 0.3 eV on average, and was up to about 1 eV too narrow in ionic ones.", "Coordinates of k are in the reciprocal axes of the conventional cell.", "The remaining notes are on the crystal's structure and ground state.", "The gap in r²SCAN+rVV10 is typically 20 to 30% too narrow, by our tests."], "values": {"refractive_index_at_long_wavelengths": 1.84, "electronic_permittivity": 3.37, "refractive_index_at_589_nm": 1.9, "refractive_index_at_589_nm_by_polarisation": {"along a": 1.76, "along b": 2.03, "along c": 1.91}, "birefringence_at_long_wavelengths": 0.219, "birefringence_at_589_nm": 0.271, "abbe_number": 15, "onset_of_direct_absorption_at_1_per_μm_eV": 3.58, "onset_above_band_gap_eV": 0.08, "onset_of_direct_absorption_at_10_per_μm_eV": 3.78, "direct_absorption_at_589_nm_per_μm": 0, "efficiency_of_an_ideal_solar_cell_0.5_μm_thick_by_direct_absorption_percent": 1.0}, "structure": {"cell": {"a": 4.602, "b": 7.447, "c": 26.122}, "sites": [["Na", "4a", 0.0012, 0.1716, 0.2454], ["C", "4a", 0.0285, 0.3087, 0.4472], ["C", "4a", 0.1048, 0.4413, 0.9023], ["C", "4a", 0.0969, 0.8321, 0.6294], ["C", "4a", 0.0898, 0.4706, 0.4718], ["C", "4a", 0.173, 0.6022, 0.8783], ["C", "4a", 0.1487, 0.2692, 0.3996], ["C", "4a", 0.2244, 0.4034, 0.9499], ["O", "4a", 0.1739, 0.9345, 0.299], ["O", "4a", 0.1988, 0.2489, 0.6873], ["O", "4a", 0.2093, 0.5827, 0.7771], ["N", "4a", 0.1701, 0.9088, 0.6739], ["H", "4a", 0.1141, 0.7119, 0.0347], ["H", "4a", 0.0392, 0.9197, 0.3281], ["H", "4a", -0.0047, 0.4974, 0.5091], ["H", "4a", 0.1744, 0.2783, 0.9691], ["H", "4a", 0.1009, 0.1447, 0.3802], ["H", "4a", 0.1339, 0.0629, 0.8143], ["S", "4a", 0.001, 0.0995, 0.6815], ["S", "4a", 0.2117, 0.6285, 0.6107]], "relaxed_in": "r²SCAN+rVV10", "starting_structure": "a measured one from the Crystallography Open Database"}, "ground_state": {"method": "r²SCAN+rVV10", "program": "dft", "energy_above_hull_meV_per_atom": 217, "magnetic_order": "none"}, "notes_on_the_results": {"notes": ["Every transition is moved up by 0.86 eV, which makes the least direct gap 3.55 eV, as in HSE06. The band gap in HSE06 is 3.50 eV, and without phonons nothing is absorbed between the two.", "The transition across r²SCAN+rVV10's least direct gap, at the zone-boundary point k = (0, 0.5, 0.5), is weak: its Kane energy 2|p|²/m is 0.02 eV, as a mean over polarisations (0.03 along a, 0.03 along b and 0.02 along c). Several states lie at each end, and the Kane energy is summed over those at one end. The first transition at that point whose mean Kane energy is 1 eV or more lies 0.22 eV higher.", "The polarisations' onsets lie close together: their spread, from where one reaches 1 per μm to where all do, is 0.02 eV.", "Up to 11 eV, the mean ε₂, smoothed by 0.1 eV, has peaks of 4.5 at 3.9 eV, 5.2 at 5.0 eV, 4.7 at 5.9 eV and 2.0 at 7.4 eV.", "The remaining notes are on the crystal's structure and ground state.", "Its volume ends 6% smaller than in the measured structure from which it began. The calculation leaves out thermal and zero-point expansion."]}, "run_times": {"this_property": ["HSE06 single point with band energies (80 atoms, 15 k-points, bands at 8 k-points): 85 s on 32 vCPUs (AMD EPYC).", "r²SCAN+rVV10 single point with independent-particle optics (80 atoms, 20 k-points, 10-point k-mesh for the optics, 363 bands, k·p interpolation between the k-points): 1.9 min on 16 vCPUs (AMD EPYC).", "r²SCAN+rVV10 single point with independent-particle optics (80 atoms, 20 k-points, 1 k-point for the optics, 116 empty bands): 58 s on 16 vCPUs (AMD EPYC).", "Together these used 91 vCPU-minutes."]}}